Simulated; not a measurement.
{"formula": "Co2MnGa", "space_group": "Fm-3m", "property": "dilute substitutional solute", "of": {"solute": "Sn"}, "method": {"name": "r²SCAN supercell, relaxed in a fixed cell and corrected for its strain", "program": "dft", "known_error": "In pure non-magnetic metals, plain r²SCAN missed 22 measured heats of solution by 0.13 eV on average and up to 0.5, 32 changes of volume by 0.6 Å³ and up to 3.8, with transition metals' the worst, and 18 bindings with a vacancy by 0.07 eV and up to 0.2, and all three heats at saturation were 0.3 to 0.7 eV too high; no compound was checked; no magnet was checked in this functional."}, "notes": ["One atom of Sn took the place of one of Ga or Mn or Co in a ferromagnetic supercell of 64 atoms that repeats every 9.8 Å, and the atoms were relaxed in the fixed cell. Each of three unlike sites was calculated.", "The remaining notes are on the crystal's structure and ground state.", "r²SCAN puts the magnetic metals Cr, Fe and Co too low in energy beside many of their compounds, so one that has been made can seem unstable, most of all where that element is among its competing phases.", "r²SCAN can give a metal moments that are too large, or that the real one lacks, and can choose the wrong order."], "structure": {"cell": {"a": 5.677}, "sites": [["Co", "8c", 0.25, 0.25, 0.25], ["Mn", "4a", 0, 0, 0], ["Ga", "4b", 0.5, 0.5, 0.5]], "relaxed_in": "r²SCAN", "starting_structure": "a calculated one from the Materials Project"}, "values": {"replaces": "Ga", "heat_of_solution_from_its_element_eV": 0.2, "chemical_potential_of_the_replaced_atom_for_that_heat_from_its_element_eV": -0.43, "heat_of_solution_at_saturation_eV": 0.26, "change_of_volume_Å3_per_solute_atom": 7.4}, "ground_state": {"method": "r²SCAN", "program": "dft", "energy_above_hull_meV_per_atom": 1, "magnetic_order": "ferromagnetic"}, "notes_on_the_results": {"notes": ["Its heat of solution on Ga is 0.20 eV, counted from grey Sn (space group Fd-3m). That is for the growth of the host that favours the solute most, with a chemical potential, counted from the element at 0 K, of −0.43 eV for Ga, in equilibrium with solid Mn₂CoGa from our own calculations and solid Mn₂Co from our own calculations. The heat would be 0.99 eV on Mn and 1.16 eV on Co, in the growth that favours each. So those differences needn't be site preferences. The Sn prefers the site of Ga to that of Mn by 0.84 eV where the host is grown poorest in Ga, and the site of Ga to that of Mn by 0.66 eV where it is poorest in Mn or Co. At saturation the heat on Ga is 0.26 eV, with chemical potentials, counted from the elements at 0 K, of 0.00 eV for Sn and −0.37 eV for Ga, in equilibrium with solid Mn₄Co₁₁Ga₅ (structure by analogy), solid Mn₂CoGa from our own calculations and solid Co₂MnSn from the Materials Project. That heat depends on how stable solid Mn₄Co₁₁Ga₅ and solid Mn₂CoGa really are, for which only a predicted structure was used. The higher the heat at saturation, the less dissolves. r²SCAN puts grey tin about 0.1 eV too low beside the metal, which raises a heat that is counted from it.", "With the Sn on Ga, relaxing moves the nearest atoms: 8 Co by 0.06 Å outwards; 6 Mn by 0.03 Å outwards. The Sn stays on the site, and as nearest neighbours has 8 Co at 2.52 Å and 6 Mn at 2.87 Å. By the cell's stress and the host's bulk modulus, each atom of Sn would swell the crystal by 7.4 Å³, or 65% of a mean atom's volume. For the fixed cell's strain, 0.03 eV has been taken off its energy there. For a large misfit, larger cells changed the heats by up to 0.2 eV in our three tests, and may change them by more. The Sn has next to no moment. It changes the crystal's net moment by +0.25 μB.", "On Mn the Sn would change the volume by +9.5 Å³, and has 8 Co at 2.50 Å and 6 Ga at 2.91 Å. On Co it would change the volume by +17.4 Å³, and has 4 Mn at 2.58 Å, 4 Ga at 2.66 Å and 6 Co at 2.80 Å.", "No site between the atoms was calculated. Each cell was relaxed again after the Sn had been pushed 0.3 Å off its place, so that no symmetry could hold it. That gained no more than 0.02 eV. A lower form may still have been missed. Zero-point motion and the entropy of vibrations are left out."]}, "run_times": {"this_property": ["Choice of a supercell: 3 s on 16 vCPUs (AMD EPYC).", "r²SCAN single point (4 atoms, 3,456 k-points, spin-polarised): 11 s on 4 vCPUs (AMD EPYC).", "r²SCAN single point, 2 runs (4 atoms, 3,456 k-points, spin-polarised): 10 to 11 s each on 4 vCPUs (AMD EPYC).", "r²SCAN single point, 3 runs (64 atoms, 6×6×6 k-mesh, spin-polarised): 77 s to 2.2 min each on 16 vCPUs (AMD EPYC), summing to 4.8 min.", "r²SCAN relaxation in a fixed cell, 9 runs (64 atoms, 3×3×3 k-mesh, spin-polarised): from 32 s (5 steps) to 4.3 min (4 steps) on 16 vCPUs (AMD EPYC), summing to 15 min.", "Together these used 5.5 vCPU-hours.", "Its runs, timed or not, include those on the perfect crystal, but not any shared ones behind its elements' energies and its competing phases."]}}